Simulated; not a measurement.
{"fragment": "C", "formula": "C", "face": "NiAl(110)", "about": "Part of a network of reactions for the thermal atomic layer deposition of NiAl on itself. The slab was cut from the crystal at rev-vdW-DF2's lattice (a = 2.881 Å), and is 6.2 Å thick, with its lowest 50% of atoms held and Al and Ni outermost. In rev-vdW-DF2 it had the lowest surface energy of 8 endings of 5 low-index faces that aren't polar, each in its smallest cell, at chemical potentials midway between those of the film's equilibria with its two neighbouring solids. In rev-vdW-DF2's tests of this slab with Cl, CO and an adatom, a finer k-mesh than the energies' moved an energy of adsorption by up to 0.02 eV (1.2%), a wider cell (where the site was the same) by 0.01 eV (1.1%), and more held layers by 0.04 eV (2.9%), where the percentages are of those energies' mean size.", "method": "Plane-wave PAW DFT. rev-vdW-DF2 made the structures and vibrations, from starts that learned potentials proposed, and r²SCAN+rVV10, optB88-vdW and RPBE are single points on those structures. optB88-vdW is close kin to rev-vdW-DF2, so their agreement shows little, and RPBE has no dispersion, so it binds large fragments too weakly. A star marks what is adsorbed. Each fragment is alone in its cell on a clean face, where a film that grows is crowded and rough. Energies are electronic, with no zero-point energy unless they say so. The slab is Al32Ni32, with its lowest 32 atoms held, in a cell of 0.94 nm² by 20 Å, with a dipole correction. Its k-mesh is 2×2 shifted for structures and 3×3 for energies, which are extrapolated from a Gaussian smearing of 0.2 eV. Each energy had a search for lower electronic states. rev-vdW-DF2's also tested for a magnet, and the other methods have spin only where it found one. Free molecules and solids were relaxed in rev-vdW-DF2 too, in cells and meshes of their own, and each method has one cutoff for them and the slab. Atoms count as bonded within 1.22 times the sum of their covalent radii plus 0.1 Å, and hollows of different stacking aren't told apart. Wavenumbers are with the slab held still, so by the reduced mass the stretch of a bond to one of its atoms is too low, by up to about half where that atom is much the lighter.", "search": "The learned potential PET-MAD relaxed 32 starts, which were made by docking it at random sites. Another learned potential relaxed 48 more starts. DFT relaxed 2 of the proposed structures.", "known_errors": ["Against 9 binding energies of H, O and small molecules on Ru, Rh and Ir, derived from measurements, the mean absolute error was 0.33 eV (29% of the mean size) in rev-vdW-DF2, 0.49 (43%) in r²SCAN+rVV10, 0.33 (29%) in optB88-vdW and 0.29 (25%) in RPBE. In rev-vdW-DF2, all of them were too strong. RPBE's error is mostly that of NH₃ and two alkanes, which it binds too weakly or not at all. In rev-vdW-DF2, 7 differences between them of over 0.2 eV (0.61 on average) were 25% off, and 100% had the right sign. So rev-vdW-DF2 missed our pass mark (0.2 eV and 25%, with differences under 50% off and 85% right in sign). Trends between faces are barely tested. No measured case had a halogen, a precursor or a large ligand, or was on Mo or a compound.", "A random 75 early fragments were searched again, about three times as hard and from another seed. In rev-vdW-DF2 that found a state over 0.1 eV lower (3% of a mean formation energy) in 6 of them, by at most 0.8 eV. The larger ones among them had had about 50 to 65 starts on PET-MAD, where later ones have 112."], "formation_energy_eV": {"reaction": "CH4(g) → C* + 2 H2(g)", "rev-vdW-DF2": 2.02, "r²SCAN+rVV10": 2.08, "optB88-vdW": 2.0, "RPBE": 2.4, "range": "0.40 eV, 19% of their mean size (0.08 eV without RPBE)", "signs": "agree"}, "in_rev-vdW-DF2": {"bonded": "C to 3 Al and 2 Ni", "bonds_to_the_slab_Å": {"C1–Ni(s)": [1.83, 1.83], "C1–Al(s)": [2.04, 2.04, 2.35]}, "bader_charge_e": -1.85, "work_function_eV": {"clean": 4.89, "with_it": 4.87}, "d_band_centre_of_the_bonded_atoms_when_clean_eV": -1.53, "largest_move_of_a_slab_atom_Å": 0.37, "wavenumbers_cm-1": "323 560 730", "poses_and_their_eV_above_it_on_the_structures_mesh": [["C to 3 Al and 2 Ni", 0.0], ["C to 2 Al and 3 Ni", 0.59]], "structure_Å": "C1 0.00 0.00 0.36; Al(s) 0.00 0.00 -2.00; Al(s) -1.65 1.17 0.06; Al(s) 1.65 -1.16 0.06; Ni(s) 1.03 1.45 -0.05; Ni(s) -1.03 -1.45 -0.05"}, "run_times": ["a search for a fragment's poses with the learned potential PET-MAD (65 atoms): 40 s on 16 vCPUs (AMD EPYC).", "relaxations with a learned potential, and not DFT (65 atoms): 8 s on one shared H100.", "rev-vdW-DF2 relaxation of a slab, 3 runs (64 to 65 atoms): 18 to 26 s each on 16 vCPUs (AMD EPYC).", "rev-vdW-DF2 single point on a slab, with a search for lower electronic states, 3 runs (64 to 65 atoms): 11 to 121 s each on 16 vCPUs (AMD EPYC).", "r²SCAN+rVV10 single point on a slab, with a search for lower electronic states, 2 runs (64 to 65 atoms): 55 to 66 s each on 16 vCPUs (AMD EPYC).", "optB88-vdW single point on a slab, with a search for lower electronic states, 2 runs (64 to 65 atoms): 19 to 31 s each on 16 vCPUs (AMD EPYC).", "RPBE single point on a slab, with a search for lower electronic states, 2 runs (64 to 65 atoms): 16 to 22 s each on 16 vCPUs (AMD EPYC).", "rev-vdW-DF2 force constants of an adsorbate by finite differences in the DFT code (65 atoms): 47 s on 16 vCPUs (AMD EPYC)."]}